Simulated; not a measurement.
{"formula": "Te2Br", "space_group": "Cm", "property": "electric field gradients and quadrupole couplings", "method": {"name": "r²SCAN+rVV10", "program": "dft", "known_error": "In our tests on 74 crystals, 83 quadrupole couplings of various elements lay typically 10% from the measured ones, and within 25% four times in five, though small ones can be far off."}, "notes": ["The gradients are for atoms at rest. Vzz is the tensor's principal value of largest size. A coupling is the size of eQVzz/h, for the isotope's tabulated quadrupole moment Q (Stone, IAEA, INDC(NDS)-0833, 2021). A site's number counts its element's sites in the structure's order.", "Spin–orbit coupling is left out, which can move the gradients at and beside Te. In our tests it moved some heavy elements' by next to nothing, and Bi's in Bi₂Se₃ by over half.", "The remaining notes are on the crystal's structure and ground state.", "With spin–orbit coupling a gap in r²SCAN+rVV10 is usually too narrow, so it needn't be nearer the real one than the gap without."], "caution": "Some of these results are doubtful; see the notes after them.", "structure": {"cell": {"a": 13.764, "b": 4.012, "c": 9.011, "beta": 125.22}, "sites": [["Te", "2a", 0, 0, 0], ["Te", "2a", 0.2038, 0, 0.3996], ["Te", "2a", 0.3622, 0, 0.0185], ["Te", "2a", 0.6078, 0, 0.5049], ["Br", "2a", 0.7184, 0, 0.0681], ["Br", "2a", 0.9914, 0, 0.5947]], "relaxed_in": "r²SCAN+rVV10", "starting_structure": "a calculated one from the Alexandria database"}, "values": {"sites": {"Te1": {"Vzz_1e21_V_per_m2": -13.7, "asymmetry": 0.54}, "Te2": {"Vzz_1e21_V_per_m2": 14.2, "asymmetry": 0.94}, "Te3": {"Vzz_1e21_V_per_m2": -84.0, "asymmetry": 0.02}, "Te4": {"Vzz_1e21_V_per_m2": -90.0, "asymmetry": 0.0}, "Br1": {"Vzz_1e21_V_per_m2": -21.1, "asymmetry": 0.72, "Vzz_axis": "at 88° to its shortest bond (to Te)", "isotope": "79Br", "quadrupole_coupling_size_MHz": 158, "highest_NQR_line_MHz": 85.3}, "Br2": {"Vzz_1e21_V_per_m2": -22.6, "asymmetry": 0.53, "Vzz_axis": "at 90° to its shortest bond (to Te)", "isotope": "79Br", "quadrupole_coupling_size_MHz": 168, "highest_NQR_line_MHz": 88.1}}}, "ground_state": {"method": "r²SCAN+rVV10", "program": "dft", "energy_above_hull_meV_per_atom": 15, "magnetic_order": "none"}, "notes_on_the_results": {"notes": ["By Löwdin's projections, Br1's p orbital along the axis of Vzz holds 1.94 electrons, and the two across it 1.75 each on average; Br2's p orbital along the axis of Vzz holds 1.94 electrons, and the two across it 1.73 each on average. These counts move charge from anions to cations, so they compare only between sites with like neighbours, and to about 0.03 electron. In our tests such counts followed large changes of a gradient, but not always those of about 10%.", "Where the asymmetry is near 1, Vzz's sign and axis say little.", "The remaining notes are on the crystal's structure and ground state.", "The crystal's relaxation moved far from the starting structure.", "The crystal lies 15 meV per atom above another structure of this formula, a measured one (COD 1527657) in space group Pnma.", "At its size, the gap in r²SCAN+rVV10 is typically 20 to 40% too narrow, by our tests, and can be under half the real one."]}, "run_times": {"this_property": ["r²SCAN+rVV10 single point with electric field gradients (6 atoms, 200 k-points): 29 s on 4 vCPUs (Intel Xeon).", "r²SCAN+rVV10 single point (6 atoms, 200 k-points): 35 s on 4 vCPUs (Intel Xeon).", "Together these used 4.3 vCPU-minutes."]}}